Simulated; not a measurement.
{"formula": "Ac2MnN4", "space_group": "P2_1/m", "property": "electric field gradients and quadrupole couplings", "method": {"name": "r²SCAN", "program": "dft", "known_error": "In our tests on 74 crystals, none a known magnet or with a U, 83 quadrupole couplings lay typically 10% from the measured ones, but small ones can be far off, and in four salts with nearly degenerate d orbitals Fe's Mössbauer splittings were mostly 1.6 to 3 times too large."}, "notes": ["The gradients are for atoms at rest. Vzz is the tensor's principal value of largest size. A coupling is the size of eQVzz/h, for the isotope's tabulated quadrupole moment Q (Stone, IAEA, INDC(NDS)-0833, 2021). A site's number counts its element's sites in the structure's order.", "We haven't compared a gradient at Ac1 and Ac2 with measurement, so the known error doesn't cover it.", "The gradients are those of the magnetic state, whose order, uneven filling of the orbitals or slight distortion can give a site a gradient or an asymmetry that the structure's symmetry forbids. Where it makes a site's atoms differ, the largest is given. An NQR line leaves out the hyperfine field of that order, which would split it.", "The values leave out spin–orbit coupling.", "The remaining notes are on the crystal's structure and ground state.", "r²SCAN can give a metal moments that are too large, or that the real one lacks, and can choose the wrong order."], "caution": "Some of these results are doubtful; see the notes after them.", "structure": {"cell": {"a": 5.8, "b": 5.55, "c": 7.616, "beta": 107.26}, "sites": [["Mn", "2e", 0.2185, 0.25, 0.283], ["Ac", "2e", 0.7227, 0.25, 0.9469], ["Ac", "2e", 0.7828, 0.25, 0.4705], ["N", "2e", 0.3521, 0.25, 0.5166], ["N", "2e", 0.4301, 0.25, 0.1624], ["N", "4f", 0.0318, 0.0069, 0.2262]], "relaxed_in": "r²SCAN", "starting_structure": "a calculated one from the Alexandria database"}, "values": {"sites": {"Mn": {"Vzz_1e21_V_per_m2": 1.89, "asymmetry": 0.27, "Vzz_axis": "at 53° to its shortest bond (to N)", "isotope": "55Mn", "quadrupole_coupling_size_MHz": 15.1, "highest_NQR_line_MHz": 4.45}, "Ac1": {"Vzz_1e21_V_per_m2": 29.4, "asymmetry": 0.73}, "Ac2": {"Vzz_1e21_V_per_m2": -32.8, "asymmetry": 0.41}, "N1": {"Vzz_1e21_V_per_m2": 0.76, "asymmetry": 0.86, "isotope": "14N", "quadrupole_coupling_size_MHz": 0.376, "highest_NQR_line_MHz": 0.363}, "N2": {"Vzz_1e21_V_per_m2": -0.38, "asymmetry": 0.48, "isotope": "14N", "quadrupole_coupling_size_MHz": 0.187, "highest_NQR_line_MHz": 0.163}, "N3": {"Vzz_1e21_V_per_m2": -1.07, "asymmetry": 0.33, "isotope": "14N", "quadrupole_coupling_size_MHz": 0.53, "highest_NQR_line_MHz": 0.441}}}, "ground_state": {"method": "r²SCAN", "program": "dft", "energy_above_hull_meV_per_atom": 78, "magnetic_order": "ferromagnetic"}, "notes_on_the_results": {"notes": ["By Löwdin's projections, Mn's d orbitals hold 5.43 electrons, and dxy + dx²−y² − (dxz + dyz)/2 − dz² is +0.08, with z along the axis of Vzz. These counts move charge from anions to cations, so they compare only between sites with like neighbours, and to about 0.03 electron. A positive imbalance makes Vzz more positive, but uneven p orbitals, which aren't counted, often outweigh it.", "At Ac1, Ac2, N1, N2 and N3, a coarser mesh of k-points may change the gradient by up to a quarter, or by 0.04 × 10²¹ V/m² where it is small.", "Where the asymmetry is near 1, Vzz's sign and axis say little.", "The remaining notes are on the crystal's structure and ground state.", "The crystal lies 78 meV per atom above another structure of this formula, one built by analogy with a form of Ac₂FeN₄, in space group Pnma."]}, "run_times": {"this_property": ["r²SCAN single point with electric field gradients, 2 runs (14 atoms, spin-polarised): 73 s (400 k-points) and 2.1 min (768 k-points) on 16 vCPUs (Intel Xeon).", "r²SCAN single point (14 atoms, 420 k-points, spin-polarised): 53 s on 16 vCPUs (AMD EPYC).", "Together these used 68 vCPU-minutes."]}}